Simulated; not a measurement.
{"material": "amorphous Hf₄₀Zr₄₀Y₂₀ oxynitride with 19% N", "family": "amorphous high-κ oxides", "design": {"base": "Y", "second": "Hf", "second_percent": 40, "third": "Zr", "third_percent": 40, "fourth": null, "fourth_percent": 0, "nitrogen": 19}, "nominal_atomic_percent": {"Hf": 14.62, "N": 12.05, "O": 51.39, "Y": 7.31, "Zr": 14.62}, "method": "One cell of this glass, which learned potentials quenched from the melt and DFT then relaxed. One cell's values scatter about the glass's. Springs kept the hot anions from pairing. So fast a quench leaves more disorder than a real glass has, and the composition may really crystallise or unmix. VASP then calculated the cells in r²SCAN+rVV10 at one k-point, without spin. A cell counts as relaxed if no force is over 0.15 eV/Å. A learned potential proposes how the ions follow a strain or a field, and directions in which it slides are pinned. That can leave one cell's modulus a fifth too high. The moduli are Voigt's averages, an upper bound. Neighbours are counted within 1.32 times the cation's usual distance to its three nearest anions, and their means are over the cations. The mean bond length averages each kind of bond's median. The formation energy is from the elements' crystals and molecules, whose runs had their own cutoff and k-meshes, with no correction. The electrons' responses are plain r²SCAN's. The spectrum is of independent electrons on a finer mesh, with the empty bands raised by HSE06's shift. Tauc's line is fitted where α is 30,000 to 200,000 per cm, and no gap is given where it ends well below the cells' lowest transitions. The index is at 633 nm, from ε∞ in a finite field, with that spectrum's dispersion.", "check_against_measurements": {"summary": "Against measurements on dense films and bulk glasses of oxides and oxynitrides, this method's mean error, and its root-mean-square error in a change, were: density 1% low and 5% (45 cases); Young's modulus 18% low and 21% (29 cases); index 1% high and 3% (34 cases); dielectric constant κ 3% low and 37% (76 cases); Tauc gap 13% low and 23% (31 cases, and 1 with no value). Over amorphous materials of all sorts, they were 1% high and 2% for 50 bond lengths, and 1% high and 13% for 53 coordination numbers. No formation energy or thermal conductivity was compared.", "properties": {"density": {"bar": "met", "least_change_taken_as_resolved": "12%"}, "Young's modulus": {"bar": "missed, with an error in a change of 21% (23% among films), against a bar of 11% and 64% for predicting no change", "least_change_taken_as_resolved": "26%"}, "refractive index": {"bar": "missed, with an error in a change of 4.1% among films, against a bar of 3.5% and 19% for predicting no change", "least_change_taken_as_resolved": "7%"}, "dielectric constant κ": {"bar": "missed, with an error in a change of 37% (45% among films), against a bar of 15% and 90% for predicting no change", "least_change_taken_as_resolved": "57%"}, "Tauc gap": {"bar": "missed, with an error in a change of 23%, against a bar of 9% and 39% for predicting no change", "least_change_taken_as_resolved": "26%"}, "mean bond length": {"bar": "missed, with an error in a change of 2.7% among films, against a bar of 2% and 22% for predicting no change", "least_change_taken_as_resolved": "4%"}, "mean coordination number": {"bar": "missed, with an error in a change of 13% (15% among films), against a bar of 10% and 69% for predicting no change", "least_change_taken_as_resolved": "17%"}}}, "known_limit": "In the comparison with measurements, five of nine films with much La or Zr had a calculated κ of 1.6 to 1.8 times the measured one, though two of LaLuO₃ had a third too little. So a rise in κ that comes from adding either may not be real.", "atoms_in_the_cell": {"Hf": 14, "N": 12, "O": 50, "Y": 8, "Zr": 14}, "density_g_per_cm3": 7.017, "youngs_modulus_gpa": 136.602, "mean_coordination": 6.25, "mean_bond_length_angstrom": 2.193, "formation_energy_ev_per_atom": -3.298, "static_dielectric_constant": 23.837, "refractive_index": 2.254, "tauc_gap_ev": 3.72, "bulk_modulus_gpa": 124.717, "shear_modulus_gpa": 51.843, "electronic_dielectric_constant": 4.849, "hse06_gap_between_levels_at_gamma_ev": 3.91, "failures": [], "structure_from_the_learned_potential": {"cubic_cell_side_angstrom": 10.889, "positions_angstrom": {"Hf": [[2.968, 2.77, 5.56], [0.209, 10.621, 8.804], [10.445, 4.435, 5.528], [1.115, 3.021, 2.345], [4.724, 4.09, 3.205], [5.83, 9.298, 5.218], [9.065, 2.585, 10.859], [4.227, 7.641, 8.053], [5.961, 2.972, 0.459], [8.14, 10.535, 10.499], [2.731, 8.488, 2.404], [5.937, 7.833, 2.32], [7.018, 5.418, 6.463], [0.655, 6.075, 2.852]], "N": [[0.987, 3.038, 6.095], [1.775, 1.175, 8.707], [9.126, 9.895, 8.627], [0.985, 7.853, 1.369], [7.312, 1.535, 10.492], [3.39, 9.07, 9.194], [7.183, 8.554, 3.77], [6.541, 9.695, 1.226], [3.652, 4.647, 4.991], [9.324, 10.838, 4.754], [6.046, 0.132, 4.294], [10.574, 4.185, 3.383]], "O": [[2.789, 2.721, 3.356], [9.673, 6.992, 3.005], [9.572, 7.618, 7.105], [2.022, 10.203, 3.001], [2.39, 6.91, 3.525], [9.984, 0.759, 10.416], [3.884, 2.097, 7.226], [7.796, 1.66, 3.064], [7.025, 1.158, 6.798], [1.213, 10.007, 10.505], [9.248, 9.785, 1.375], [6.652, 4.029, 3.781], [6.357, 3.625, 6.555], [8.867, 2.966, 5.363], [10.249, 1.182, 7.542], [6.711, 9.767, 9.323], [1.927, 4.793, 1.577], [4.02, 2.837, 10.381], [4.57, 0.475, 9.179], [2.905, 0.554, 5.439], [8.497, 5.731, 5.168], [3.829, 10.797, 0.903], [0.03, 5.247, 7.349], [7.423, 6.717, 1.499], [7.509, 9.158, 6.456], [10.147, 5.734, 0.732], [10.031, 2.185, 1.697], [7.861, 5.893, 8.202], [0.607, 1.288, 3.456], [3.287, 6.39, 9.693], [2.77, 7.055, 6.724], [8.68, 7.457, 10.118], [6.105, 4.027, 9.519], [5.557, 6.84, 6.318], [4.389, 8.714, 3.774], [4.927, 4.762, 1.052], [9.818, 3.505, 9.277], [5.153, 6.192, 3.329], [4.512, 9.338, 6.805], [0.65, 7.454, 8.963], [1.622, 4.058, 9.519], [5.098, 2.28, 2.066], [4.82, 2.387, 4.585], [4.152, 8.089, 0.99], [1.595, 1.797, 0.844], [0.494, 6.122, 4.974], [7.753, 3.991, 0.843], [1.327, 9.805, 7.241], [0.31, 8.564, 5.127], [5.897, 7.462, 9.173]], "Y": [[0.91, 10.586, 5.03], [0.32, 0.022, 1.425], [5.78, 2.275, 8.269], [4.021, 0.695, 3.204], [10.055, 5.742, 9.237], [9.073, 8.028, 4.946], [6.775, 5.857, 10.348], [8.329, 5.059, 2.791]], "Zr": [[7.537, 10.445, 2.909], [9.605, 7.631, 1.068], [9.614, 1.893, 3.839], [1.982, 8.022, 10.264], [0.653, 2.86, 8.138], [5.027, 9.66, 10.517], [7.901, 8.244, 8.302], [3.063, 4.669, 10.714], [3.244, 0.011, 7.492], [0.699, 7.362, 6.724], [3.853, 6.529, 4.958], [2.942, 1.146, 10.411], [6.729, 2.176, 4.923], [8.676, 0.122, 6.776]]}}, "structure_relaxed_by_dft": {"cubic_cell_side_angstrom": 10.889, "positions_angstrom": {"Hf": [[2.971, 2.759, 5.563], [0.216, 10.605, 8.805], [10.452, 4.45, 5.529], [1.124, 3.031, 2.342], [4.705, 4.088, 3.208], [5.831, 9.31, 5.212], [9.091, 2.587, 10.854], [4.216, 7.612, 8.062], [5.991, 2.958, 0.477], [8.153, 10.529, 10.486], [2.744, 8.515, 2.4], [5.929, 7.833, 2.31], [7.008, 5.401, 6.448], [0.665, 6.099, 2.864]], "N": [[0.983, 3.025, 6.085], [1.781, 1.153, 8.693], [9.128, 9.893, 8.614], [0.982, 7.864, 1.384], [7.325, 1.532, 10.5], [3.378, 9.063, 9.179], [7.182, 8.564, 3.764], [6.544, 9.666, 1.208], [3.623, 4.649, 4.976], [9.319, 10.862, 4.747], [6.049, 0.149, 4.282], [10.582, 4.203, 3.379]], "O": [[2.792, 2.715, 3.366], [9.672, 6.986, 2.994], [9.57, 7.599, 7.13], [2.001, 10.218, 3.002], [2.378, 6.958, 3.543], [9.986, 0.756, 10.411], [3.888, 2.082, 7.225], [7.8, 1.669, 3.05], [7.021, 1.152, 6.804], [1.215, 10.003, 10.504], [9.258, 9.791, 1.371], [6.638, 4.038, 3.796], [6.352, 3.609, 6.576], [8.867, 3.0, 5.357], [10.256, 1.177, 7.538], [6.712, 9.802, 9.301], [1.962, 4.805, 1.592], [4.061, 2.809, 10.401], [4.559, 0.455, 9.179], [2.908, 0.543, 5.435], [8.494, 5.737, 5.167], [3.803, 10.758, 0.901], [0.058, 5.232, 7.359], [7.417, 6.713, 1.505], [7.515, 9.152, 6.442], [10.159, 5.748, 0.683], [10.049, 2.201, 1.691], [7.815, 5.901, 8.197], [0.604, 1.313, 3.46], [3.298, 6.376, 9.67], [2.764, 7.044, 6.719], [8.646, 7.483, 10.121], [6.094, 4.028, 9.535], [5.553, 6.819, 6.329], [4.399, 8.733, 3.762], [4.956, 4.765, 1.057], [9.838, 3.519, 9.28], [5.135, 6.192, 3.328], [4.518, 9.315, 6.804], [0.652, 7.453, 8.987], [1.694, 3.995, 9.525], [5.089, 2.28, 2.075], [4.816, 2.397, 4.593], [4.155, 8.065, 0.984], [1.603, 1.795, 0.848], [0.46, 6.163, 4.984], [7.777, 3.987, 0.835], [1.322, 9.768, 7.248], [0.3, 8.592, 5.131], [5.878, 7.504, 9.211]], "Y": [[0.897, 10.615, 5.034], [0.329, 0.018, 1.436], [5.772, 2.262, 8.293], [4.009, 0.7, 3.205], [10.009, 5.772, 9.202], [9.086, 8.006, 4.952], [6.746, 5.864, 10.368], [8.316, 5.06, 2.798]], "Zr": [[7.537, 10.445, 2.891], [9.598, 7.626, 1.059], [9.608, 1.915, 3.833], [1.99, 8.012, 10.287], [0.659, 2.862, 8.132], [5.035, 9.635, 10.5], [7.87, 8.252, 8.298], [3.103, 4.655, 10.723], [3.249, 10.875, 7.492], [0.709, 7.392, 6.74], [3.846, 6.537, 4.956], [2.94, 1.141, 10.411], [6.721, 2.181, 4.93], [8.68, 0.127, 6.777]]}}, "run_times": ["melt and quench on the learned potential PET-MAD-S 1.6 (with VASP's single points, to correct its pressure), 6 runs (96 to 104 atoms): 4,488 to 13,851 s each on 4 vCPUs (AMD EPYC).", "r²SCAN+rVV10 relaxation in VASP, 6 runs (96 to 104 atoms): 276 to 2,004 s each on 16 vCPUs (AMD EPYC, Intel Xeon).", "r²SCAN response to a field in VASP, 4 runs (96 to 104 atoms): 943 to 3,482 s each on 16 vCPUs (AMD EPYC, Intel Xeon).", "r²SCAN+rVV10 force constants in VASP, 4 runs (96 to 104 atoms): 261 to 877 s each on 16 vCPUs (AMD EPYC, Intel Xeon).", "r²SCAN+rVV10 elastic constants in VASP, 6 runs (96 to 104 atoms): 711 to 1,270 s each on 16 vCPUs (AMD EPYC).", "HSE06 levels in VASP, 4 runs (96 to 104 atoms): 236 to 328 s each on 16 vCPUs (AMD EPYC).", "r²SCAN optical spectrum in VASP, 4 runs (96 to 104 atoms): 529 to 866 s each on 16 vCPUs (AMD EPYC, Intel Xeon)."]}